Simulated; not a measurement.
{"property": "adsorption energy", "adsorbate": "Hhfac", "adsorbate_name": "hexafluoroacetylacetone (enol)", "adsorbate_formula": "C5H2F6O2", "surface": "a free monolayer of h-BN", "series": ["Adsorption of Hhfac on layered materials, changing the material"], "definition": "The energy of the slab with one adsorbate, less those of the relaxed clean slab and the free adsorbate, so that a negative one means binding. It has no zero-point, thermal or spin–orbit term.", "method": "Plane-wave PAW DFT, with a dipole correction and Gaussian smearing of 0.01 eV, extrapolated to none. r²SCAN+rVV10 relaxed the slabs at a cutoff of 570 eV with the Γ point. rev-vdW-DF2, RPBE-D3, HSE06-D3 and ωB97M-V are self-consistent single points on those structures, at 510 eV (570 for ωB97M-V). D3 is the dftd3 library's, with zero damping for RPBE and Becke–Johnson damping for HSE06. The free adsorbate is in a box, at Γ, relaxed from a conformer that the learned potential OrbMol chose. The DFT code's cutoffs are the middle of a smooth edge, and its single points have its search for lower electronic states. The slab's runs have no spin, and that with the adsorbate was tested for a magnetic state.", "slab": "The sheet has the bulk crystal's lattice, and one atom is held so that it can't drift. Its cell has 25 B and 25 N, and one adsorbate on one side, which is 0.74 per nm².", "search": "The learned potential PET-MAD with D3 and another learned potential proposed poses from 240 starts and 48 further moves. DFT took a few steps in 10 trials, and went on to relax 4. The search was for the whole molecule, and didn't look for its reactions, whose products may lie much lower. Starts were put in contact, so a barrier may lie between the gas and a structure here.", "known_errors": "Against 9 measured energies of hydrocarbons, N₂ and CO on graphite or graphene, r²SCAN+rVV10 passed our check. It missed them by 0.01 eV on average (3% of their mean), and changes between like cases by 0.02 eV (7%). The other methods' errors in the energies were 6% in rev-vdW-DF2 and 6% in RPBE-D3. None of those adsorbates had F, so this case counts as unchecked. In 76 adsorptions of molecules on silicon and, less often, its oxide and nitride, mostly weak ones, the mean differences from our values corrected to CCSD(T) were 8% (0.05 eV) for r²SCAN+rVV10, 10% for rev-vdW-DF2, 12% for ωB97M-V, 15% for RPBE-D3 and 17% for HSE06-D3. In 70 random cases, two searches that were at least as thorough as this one differed by over 0.05 eV in five (by up to 1.2 eV, or about 50%), and in a sixth only one of them found a minimum with the molecule whole. So a lower structure is missed in a few per cent or more. In 25 cases, 1.3 to 2 times the area moved the energy by 0.02 eV on average (1%), and 0.19 at most. In 27 cases on nine crystalline faces, a slab half as thick again moved it by 0.01 eV on average (1%) and 0.08 at most, but on rutile TiO₂(110) the thickness moved it by up to 0.3 eV (12%).", "adsorption_energy_eV": {"r²SCAN+rVV10": -0.6, "rev-vdW-DF2": -0.51, "RPBE-D3": -0.39, "HSE06-D3": -0.47, "ωB97M-V": -0.65}, "agreement": "The 5 functionals agree on the sign. They span 0.26 eV, or 43% of r²SCAN+rVV10's value.", "log10_of_the_desorption_rate_per_s": {"about": "Only an estimate, which takes the binding energy for the barrier. Its prefactor of 1e16 per second is assumed, and could be off by two or three powers of ten. Each 0.1 eV of error in the energy is about another, and r²SCAN+rVV10 mostly binds too strongly, so the true rate is probably higher, and may lie outside the range. A reaction may come first.", "150 °C": {"r²SCAN+rVV10": 9, "range_over_the_functionals": [8, 11]}, "300 °C": {"r²SCAN+rVV10": 11, "range_over_the_functionals": [10, 13]}}, "in_r²SCAN+rVV10": {"geometry": {"about": "A bond here is a distance within 0.4 Å of the sum of two covalent radii, or 0.3 Å with H.", "binding": "No atom of it is within bonding distance of the surface, and it has no ordinary hydrogen bond.", "pair_that_comes_nearest_to_a_bond_ang": {"adsorbate F to surface B": 3.0}, "height_of_its_lowest_F_over_the_outermost_B_and_N_ang": 2.89, "largest_move_in_the_slab_but_for_H_ang": {"N": 0.03}, "shortest_distance_to_its_periodic_images_ang": 6.39}, "parts_of_the_energy_eV": {"straining_the_slab": 0.01, "straining_the_adsorbate": 0.03, "between_its_periodic_images_without_the_slab": 0.0, "joining_the_two_in_those_shapes": -0.64}, "rVV10's_term_within_the_whole_eV": -0.41, "bader_charges_e": {"net_on_the_adsorbate's_atoms": -0.04}, "dipole_of_the_free_adsorbate_debye": 0.79, "shift_of_the_vacuum_level_on_adsorption_eV": 0.07, "structure": {"about": "In Å, from the slab's nearest atom, with z along the outward normal.", "cell_ang": [[12.503, 0.0, 0.0], [-6.251, 10.828, 0.0], [0.0, 0.0, 21.0]], "adsorbate": ["O 3.51 -4.11 3.09", "C 4.02 -3.00 3.25", "C 3.29 -1.78 3.32", "C 1.93 -1.87 3.31", "O 1.26 -2.99 3.18", "C 1.04 -0.66 3.54", "F 1.65 0.46 3.15", "F 0.77 -0.55 4.85", "F -0.12 -0.77 2.89", "C 5.55 -2.93 3.47", "F 5.79 -2.94 4.80", "F 6.17 -3.97 2.93", "F 6.07 -1.81 2.97", "H 3.78 -0.83 3.43", "H 1.97 -3.71 3.09"], "nearest_atoms_of_the_slab": ["B 0.00 0.00 0.00", "B 6.25 -2.17 -0.01", "N -1.25 -0.72 -0.02", "N 6.25 -5.05 -0.02", "N 6.25 -0.72 -0.02", "B 5.00 -4.34 -0.01", "N 1.25 -0.72 0.01", "B 2.50 -4.33 0.00", "N 2.50 -2.89 0.00", "B 7.50 -4.33 -0.01", "N 3.75 -5.05 -0.02", "B 2.50 0.00 0.00", "B 1.25 -2.17 0.00", "N 5.00 -2.89 0.01", "B 3.75 -2.17 0.00", "N 2.50 1.44 0.01", "N 7.50 -2.89 -0.01", "B -1.25 -2.17 -0.01", "N 1.25 -5.05 0.02", "N 0.00 -2.89 -0.01", "N 3.75 -0.72 0.00", "B 1.25 2.16 0.01", "N 0.00 1.44 0.01", "B 5.00 0.00 0.00", "B 0.00 -4.33 0.01", "B 7.50 0.00 0.00", "B -2.50 0.00 -0.01", "B 6.25 -6.50 0.00"]}}, "orbital_levels_from_the_vacuum_eV": {"about": "A thin slab's edges differ from a thick crystal's, and may be those of either face. An empty level within 1.2 eV of the vacuum is left out.", "r²SCAN+rVV10": {"clean_slab_over_the_whole_zone": {"highest_filled": -6.03}, "free_adsorbate": {"highest_filled": -7.6, "lowest_empty": -3.84}, "clean_slab_on_the_mesh": {"highest_filled": -6.44}, "with_the_adsorbate_on_the_mesh": {"highest_filled": -6.5, "lowest_empty": -3.86, "shares_of_those_on_the_adsorbate": [0.0, 0.98]}}, "HSE06": {"clean_slab_over_the_whole_zone": {"highest_filled": -6.57}, "free_adsorbate": {"highest_filled": -8.16, "lowest_empty": -3.49}, "clean_slab_on_the_mesh": {"highest_filled": -7.0}, "with_the_adsorbate_on_the_mesh": {"highest_filled": -7.07, "lowest_empty": -3.49, "shares_of_those_on_the_adsorbate": [0.0, 0.98]}}}, "runs_below": "They are those on the slab with its adsorbate, and any that ran out of memory. The references' had like inputs, and are left out with their warnings. The first steps were stopped after six on purpose, which the DFT code can call a failure.", "run_times": ["relaxations with a learned potential, and not DFT (65 atoms): 60 s on one shared H100.", "search for poses with the learned potential PET-MAD-S 1.6.0 and D3 (65 atoms): 825 s on 16 vCPUs (Intel Xeon).", "r²SCAN+rVV10 first steps from several poses in the DFT code, 3 runs (65 atoms): 151 to 218 s each on 8 vCPUs (Intel Xeon).", "r²SCAN+rVV10 relaxation, 4 runs (65 atoms): 65 to 244 s each on 8 vCPUs (AMD EPYC, Intel Xeon).", "r²SCAN+rVV10 single point, 2 runs (65 atoms): 50 to 286 s each on 8 vCPUs (AMD EPYC, Intel Xeon).", "rev-vdW-DF2 and RPBE single points (65 atoms): 21 s on 8 vCPUs (AMD EPYC).", "HSE06 single point (65 atoms): 150 s on 8 vCPUs (Intel Xeon).", "ωB97M-V single point (65 atoms): 488 s on 8 vCPUs (Intel Xeon)."]}